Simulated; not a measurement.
{"material": "amorphous Si₆₉Mg₃₁ oxynitride with 50% N", "nominal_atomic_percent": {"Mg": 13.18, "N": 28.74, "O": 28.74, "Si": 29.34}, "how_its_cells_were_made": "The learned potential PET-MAD-S 1.6 cooled 6 melts of about 100 atoms (starting temperature 3700 to 4300 K) at 82 to 94 K/ps, with its pressure corrected to DFT's, to 45% of their starting temperature, and then to 300 K in a few ps. VASP, in r²SCAN+rVV10 without spin, then relaxed each glass's atoms and volume at 0 K. Springs kept the hot anions from pairing. So fast a quench leaves more disorder than a real glass has, and the composition may really crystallise or unmix.", "cell": "Number 1 of 6. One cell's values scatter about the glass's.", "atoms_in_the_cell": {"Mg": 13, "N": 28, "O": 29, "Si": 29}, "structure": {"method": "A learned potential's quench, last relaxed in r²SCAN+rVV10 by our DFT code.", "cubic_cell_side_angstrom": 10.413, "positions_angstrom": {"Mg": [[2.2, 5.76, 8.56], [9.37, 5.82, 7.88], [0.8, 1.63, 4.71], [4.82, 1.18, 7.86], [4.06, 8.39, 7.39], [1.9, 2.65, 7.56], [2.73, 8.18, 9.9], [8.73, 7.34, 5.58], [4.4, 3.94, 3.48], [8.22, 4.34, 9.87], [9.29, 3.27, 2.44], [4.56, 4.05, 6.63], [5.29, 6.82, 9.63]], "N": [[4.09, 9.55, 2.77], [3.81, 7.13, 1.03], [0.25, 2.93, 6.22], [4.34, 1.25, 0.98], [6.62, 3.54, 5.88], [9.68, 7.91, 3.86], [1.32, 5.3, 4.82], [4.24, 5.66, 5.09], [10.23, 8.3, 1.12], [3.57, 2.21, 6.5], [4.03, 10.08, 9.18], [10.04, 3.45, 0.49], [1.18, 9.88, 3.0], [4.13, 4.27, 0.6], [6.01, 8.45, 8.58], [8.35, 1.45, 6.92], [1.8, 5.38, 0.11], [5.76, 0.71, 5.97], [2.74, 5.17, 2.82], [10.41, 5.57, 2.23], [5.24, 8.31, 5.72], [4.34, 1.91, 3.72], [6.45, 0.87, 2.08], [2.28, 2.1, 9.9], [6.97, 6.17, 4.72], [10.07, 0.03, 5.2], [7.84, 9.17, 6.57], [9.54, 6.02, 9.98]], "O": [[8.61, 8.43, 9.22], [0.79, 5.12, 7.48], [8.05, 4.41, 3.51], [0.1, 0.78, 0.64], [9.18, 5.13, 5.74], [2.62, 7.75, 4.12], [6.52, 5.41, 10.18], [5.92, 4.88, 2.35], [5.73, 8.8, 0.79], [2.19, 8.74, 7.05], [9.05, 10.4, 2.72], [4.97, 2.5, 9.28], [10.17, 7.48, 6.87], [0.64, 3.13, 3.3], [2.16, 9.85, 0.51], [8.04, 6.7, 2.05], [6.55, 0.52, 9.78], [0.09, 2.03, 8.62], [5.55, 7.27, 3.12], [3.24, 4.12, 8.31], [0.84, 8.01, 9.14], [7.67, 6.65, 7.42], [6.75, 3.05, 0.61], [3.65, 6.96, 8.64], [7.76, 1.69, 4.27], [8.72, 3.89, 8.1], [10.25, 9.96, 7.74], [2.95, 0.02, 4.99], [6.96, 9.6, 4.09]], "Si": [[0.71, 8.58, 7.53], [3.17, 0.62, 10.32], [6.4, 9.5, 5.63], [7.57, 0.42, 3.22], [1.1, 4.7, 3.23], [5.8, 4.41, 0.76], [4.75, 8.18, 1.96], [4.75, 0.76, 2.55], [5.62, 9.57, 9.72], [10.05, 9.54, 3.83], [7.53, 8.14, 7.99], [0.37, 4.61, 6.02], [5.99, 1.54, 0.52], [3.6, 3.31, 9.69], [0.21, 5.1, 0.52], [4.09, 1.25, 5.25], [0.49, 2.14, 10.21], [7.1, 1.91, 5.79], [3.08, 5.6, 1.16], [9.64, 7.16, 2.39], [2.76, 6.14, 4.36], [5.41, 6.93, 4.82], [7.67, 4.65, 5.17], [9.47, 2.62, 7.46], [0.7, 9.82, 1.34], [7.12, 5.84, 3.03], [9.15, 10.34, 6.59], [2.69, 9.36, 3.76], [9.83, 7.69, 9.98]]}}, "density": {"method": "The volume that VASP's r²SCAN+rVV10 gave after the learned potential's quench.", "known_error": "It was 4% from the measured density (root mean square) in 45 oxide glasses and dense films.", "g_per_cm3": 2.92}, "thermal_conductivity": {"method": "Calculated by the harmonic theory of Allen and Feldman, in r²SCAN+rVV10 without spin, by our plane-wave PAW DFT code. That relaxed the cell's atoms again at its volume, to 0.003 eV/Å, and found its force constants by perturbation theory, at 500 eV and Γ. They were interpolated to 4×4×4 wavevectors, with the long-ranged forces of the Born charges. A mode's diffusivity sums its couplings to the others by the heat flux, and we gave that sum's delta function a Gaussian's standard deviation of 1.6 meV, which is four spacings of the lower half of the modes. The modes have Bose–Einstein statistics, and the structure is frozen at every temperature. Anharmonicity, the long free paths of sound waves, any electrons' heat and a film's interfaces are left out.", "known_error": "It usually reads low, and it failed its check on films. For about 55 bulk oxide glasses at room temperature, it gave a median 0.8 of the measured value, and 0.65 to 1.1 for eight in ten. About a quarter of those were measured as diffusivities, which we multiplied by our own heat capacities. For 19 oxide and nitride films the median was 0.8 too, but that range was 0.5 to 1.6, and it predicted the changes between one laboratory's films no better than assuming none. In–Zn and In–Ga–Zn oxides read 0.45 to 0.75, and no oxide of Hf or Zr could be checked. Other temperatures are nearly unchecked, and the cold values can be much lower still, as Si₃N₄'s was at 100 K.", "at_300_k_w_per_m_k": 1.21, "along_x_y_and_z_at_300_k_w_per_m_k": [1.12, 1.32, 1.2], "by_temperature_w_per_m_k": {"100 K": 0.491, "150 K": 0.763, "200 K": 0.962, "250 K": 1.11, "300 K": 1.21, "400 K": 1.36, "500 K": 1.44, "600 K": 1.49}}, "dielectric_response": {"method": "Perturbation theory in r²SCAN+rVV10 by our DFT code, on a shifted 2×2×2 mesh, with the ions' part from the harmonic modes at Γ. One soft mode can dominate that part in a cell.", "known_error": "These weren't themselves checked against measurements. In 356 oxide cells both constants were a median 2% above those of a method in VASP, whose static constant erred by about 25% against measured oxides. That one was 1.6 to 1.8 times too high for five of nine films with much La or Zr, and only 0.4 to 0.6 of the four highest measured constants, those of Nb₂O₅, SrTa₂O₆, LaLuO₃ and a bismuth borate.", "electronic_dielectric_constant": 3.26, "static_dielectric_constant": 11.7, "mean_born_charges_e": {"Mg": 2.07, "N": -2.25, "O": -1.92, "Si": 3.16}}, "run_times": ["r²SCAN+rVV10 relaxation, perturbation theory with a field and Allen–Feldman sums in our DFT code (99 atoms): 395 s on 16 vCPUs (AMD EPYC)."]}